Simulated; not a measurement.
{"formula": "Ra2SrSe3", "space_group": "P-3m1", "property": "point defect", "of": {"defect": "Br on Se's site", "site": ["Se", "1b", 0, 0, 0.5]}, "method": {"name": "HSE06 supercell at one k-point, with the atoms held where r²SCAN+rVV10 left them after a search in PBEsol, and corrected for its size", "program": "VASP 6.6.1, with our DFT code for the band gap and the permittivities, and pydefect 0.10.1 for the correction", "known_error": "Twenty donors' levels were 0.13 eV from measured ones on average, but the eight deeper than 0.1 eV were 0.3 off and the worst 1.2."}, "notes": ["Only the nearest neighbours are listed, so longer bonds may be left out.", "The remaining notes are on the crystal's structure and ground state.", "Nearly all the compounds of Ra from which the hull is built are copies of like elements' compounds, so a missing competing phase is likelier than usual.", "The gap in r²SCAN+rVV10 is typically 20 to 30% too narrow, by our tests.", "With spin–orbit coupling a gap in r²SCAN+rVV10 is usually too narrow, so it needn't be nearer the real one than the gap without."], "caution": "Some of these results are doubtful; see the notes after them.", "structure": {"cell": {"a": 4.67, "c": 11.512}, "sites": [["Ra", "2d", "1/3", "2/3", 0.3243], ["Sr", "1a", 0, 0, 0], ["Se", "1b", 0, 0, 0.5], ["Se", "2d", "1/3", "2/3", 0.8514]], "relaxed_in": "r²SCAN+rVV10", "starting_structure": "a guess, made by putting other elements into another crystal's structure, with its cell estimated from like compounds, by learned potentials and a fit to DFT's volumes"}, "values": {"host_band_gap_eV": 2.96, "stable_charges": [1, 0], "transition_levels": [{"charges": "+1/0", "above_valence_band_eV": 2.92, "below_conduction_band_eV": 0.04, "kind": "shallow donor"}]}, "ground_state": {"method": "r²SCAN+rVV10", "program": "our DFT code", "energy_above_hull_meV_per_atom": 22, "magnetic_order": "none"}, "notes_on_the_results": {"notes": ["Charges from +1 to −1 were calculated, in a supercell of 54 atoms whose images lie 14.0 Å apart. There, at one mean-value k-point, away from Γ, VASP relaxed ten defect structures with PBEsol, and then, with r²SCAN+rVV10, the best at each charge that the defect held. A relaxation stops, often at its first step in the second functional, once it is predicted to gain under 4 meV more in the first or 8 meV in the second, and that gain is counted. One that runs out of steps may have up to 50 meV left. The size correction (after Kumagai and Oba) uses a static permittivity of 11.4 to 11.6 by axis. Of two sites it is on the one that is lowest at a charge of +1, by 0.03 eV in PBEsol. Its other charges were started only there, and on another site its levels may differ.", "VASP then ran HSE06 on two of the defect's structures and on the perfect cell, with the atoms held. Those are the states that were stable in r²SCAN or might become so, and the hybrid hasn't tested any other charge. The valence-band top is the perfect cell's highest level, moved by r²SCAN's step from its k-point to the true top, and the gap of 3.0 eV is HSE06's by our DFT code. These values leave out spin–orbit coupling, which narrows the ground state's gap by 0.14 eV.", "As the Fermi level rises through the gap, the defect's charge goes from +1 to 0. (+1/0) is shallow: no deeper state of its electron was found, and a hydrogen-like model with a calculated band mass of 0.42 free-electron masses binds it by roughly 0.043 eV. No negative state was found to be stable in the gap.", "Counting from the valence-band top, the study from r²SCAN+rVV10's energies, in the same gap, has (+1/0) shallow, about 0.043 eV from the conduction-band bottom by a hydrogen-like model.", "At a charge of +1, it has 6 Ra at 3.49 Å, where Se had 6 Ra at 3.37 Å.", "In HSE06 some of the charge is in a band at a charge of 0, so that state is left out.", "At a charge of −1 the extra electrons spread widely from each of the search's usual starting structures that settled in PBEsol, whose conduction band lies too low. So three distorted starting structures were relaxed again at a k-point where that band lies 0.29 eV higher. None gave a settled structure with those electrons localised in the gap. A DX centre isn't ruled out.", "These further numbers aren't settled. A state at a charge of 0 isn't counted, since some of the charge is in a band. If it is counted, then by HSE06's own states, at +1 and 0, (+1/0) lies 0.03 eV inside the conduction band. The energy of so spread an electron depends on the cell. At its one k-point, the perfect crystal's lowest empty level lies 0.26 eV above the conduction-band bottom, and the electron gains up to 0.07 eV by exchange with itself.", "A shallow level's depth isn't the hybrid's own, since the model takes its mass and permittivity from the study in r²SCAN. HSE06 often makes so wide a gap too narrow, by a few tenths of an eV or, in the widest, by over 2 eV, so levels may lie further from one edge or both than is given, and one just inside the true gap may be missed."]}, "run_times": {"this_property": ["Our DFT code, r²SCAN single point, 2 runs (6 atoms): 9 s (50 k-points) and 15 s (243 k-points) on 4 vCPUs (Intel Xeon).", "Our DFT code, r²SCAN single point with band energies, 3 runs (6 atoms): from 8 s (72 k-points, bands at 4 k-points) to 17 s (50 k-points, bands at 52 k-points) on 4 vCPUs (Intel Xeon), summing to 38 s.", "Our DFT code, HSE06 single point with band energies (6 atoms, 50 k-points, bands at 1 k-point): 1.7 min on 16 vCPUs (Intel Xeon).", "Our DFT code, r²SCAN DFPT Γ-point phonons, permittivity and Born charges with their ground state (6 atoms, 72 k-points, 72-point k-mesh for the field's response in a reduced basis, 400-point k-mesh for the sum of the electric susceptibility): 3.1 min on 16 vCPUs (Intel Xeon).", "pydefect, finite-size charge corrections, 10 runs: 2 to 3 s each on 4 vCPUs (AMD EPYC), summing to 28 s.", "Its runs, timed or not, include those on the perfect crystal, and the semilocal search for the defect's structures."]}}